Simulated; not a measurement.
{"title": "A matched pair for the selective deposition of Ru: Ru(C₆H₆)(chd), with SiMe₂(NMe₂)₂ as the inhibitor, on TiN(100) and on Si₃N₄", "precursor": "Ru(C₆H₆)(chd) [(benzene)(1,3-cyclohexadiene)ruthenium]", "inhibitor": "SiMe₂(NMe₂)₂ [bis(dimethylamino)dimethylsilane]", "co-reactant": "H₂ [hydrogen]", "series": ["Selective deposition: each precursor, after SiMe₂(NMe₂)₂ [bis(dimethylamino)dimethylsilane], on two surfaces. The first is bare TiN(100), and the second is amorphous Si₃N₄ with 4.3 NH₂ and 4.3 NH per nm²", "Selective deposition: Ru(C₆H₆)(chd) [(benzene)(1,3-cyclohexadiene)ruthenium], after each inhibitor, on two surfaces. The first is bare TiN(100), and the second is amorphous Si₃N₄ with 4.3 NH₂ and 4.3 NH per nm²"], "method": "Plane-wave PAW DFT, on periodic slabs. Learned potentials quenched any glass and proposed the poses and paths, and r²SCAN+rVV10 refined the lowest, so it gives the structures, bond lengths and charges. The other functionals' energies are single points on those structures, with hybrids only where the slab has a gap. A lower pose or path may exist, and only a few sorts of first reaction were searched. On a layer those were up to three sorts at what is left of the surface, and one attack on the inhibitor.", "known_errors": "Such calculations failed our test of whether they predict a measured selectivity. A kinetic rule, which we fixed beforehand, turned their energies into a call of growth on one surface, on the other, or with no selectivity. It was right for 22 of 50 published cases (44%), where always saying “no selectivity” is right for 25. Of the 25 selective cases it got 6 and had 3 backwards, and it called 9 of the other 25 selective. Where all the functionals agreed it was right for 19 of 38. On 24 further cases it got 11, as does that same guess. This tests the slabs, the energies and that rule together, and says nothing of any one energy's accuracy. The simpler comparisons of rates that are given here weren't tested themselves, and neither they nor the methods' agreement should be read as a forecast of whether or where a film grows. Each surface is one small, ideal patch, which is taken to stay as it is. A rate is that of the most reactive site that was found, however scarce, so a face with few such sites can seem as reactive as one with many. Steps, grain boundaries, dirt, later reactions, the precursor's decomposition in the gas and the growth of nuclei are left out, so a ratio of first steps' rates isn't a film's selectivity. This method's transition states missed our check against measurements: r²SCAN+rVV10 put 18 of 19, mostly of small molecules on silicon and metals, lower against the gas than experiments do, and was off by 0.38 eV on average (76% of their mean size, or 3.7 decades in a rate at 250 °C), and rev-vdW-DF2 by 0.30 eV (59%). A second check judged r²SCAN+rVV10's mean errors by pass marks that we fixed beforehand. Its measurements are mostly of small molecules, and its desorptions mostly of weakly bound ones, near 200 K. The 55 free-energy barriers to desorption from metals were 22% off, mostly too high, which passes, but is no better than guessing one value for all (rev-vdW-DF2 was 30% off, mostly too low, and misses). Without Au and Ag r²SCAN+rVV10's error is 32%, which would miss. The 31 on bare oxides and graphite were 18% off, which passes (rev-vdW-DF2 was 29% off, and misses). The 20 prefactors of desorption were 1.5 decades off, mostly too high, which only just passes, but is no better than guessing one value for all. The 16 free-energy barriers to a first reaction on metals were 26% off, mostly too low, which misses (rev-vdW-DF2 was 26% off, mostly too low, and misses). The 14 free-energy barriers to a layer's decomposition on metals were 51% off, mostly too high, which misses, and is no better than guessing one value for all (rev-vdW-DF2 was 50% off, and misses). The worst was four times too high, in a perfect layer that left its fragments no free site, and 3 more layers gave no value. The 10 chances that a precursor reacts at a collision were 4.2 decades off, too high in 8, which misses, and is no better than guessing one value for all (rev-vdW-DF2 was 4.0 decades off, too high in 8, and misses). About half of those references are our estimates from the dose that saturates a face, whereas the calculation is for its best site. The 12 chances that H₂ or CH₄ reacts at a collision with a metal were 1.6 decades off, too high in 12, which passes (rev-vdW-DF2 was 1.0 decades off, too high in 10, and passes). The 43 full layers' densities were 27% off, which misses. On metals the outcome was right for 42 of 43 molecules that react on heating, and 18 of 27 that leave whole, which misses. Another 5 of its slowest cases hadn't ended. No rate was checked for a precursor of Mo, Ru or Hf, on a native oxide, or for any precursor on a layer. The Si₃N₄ slab isn't in its lowest form. The values here count from the slab as it was prepared, unless they say otherwise.", "definitions": "Energies are electronic ones, in eV, with no zero-point term. A binding energy, a top and a reaction energy count from the surface and the molecule apart, and are negative where they lie lower. A reaction's top is its highest saddle, or what stands in for one, and its products may lie higher still. Its barrier is that top above the whole molecule's bound state, as it's given. No barrier was searched between that state and the gas or a path's start, so the desorption barrier is taken as the binding's size. A reaction's values are those of the site where its path was followed, and its product may lie lower at another. A table of the fastest reaction's rates takes each method's own fastest at each temperature. Where an earlier saddle is given, though, it does lie between the gas and the bound state, and the top is the highest after it. But on a layer each reaction's way in from the gas was followed too, and gives the top where it's the harder step. A layer's loss counts from the intact layer, with any co-reactant apart. It's that of one of the better-held molecules, so a weaker one may go sooner, and the last ones later. A method that has no value for it is given r²SCAN+rVV10's in the fates. Those and the uptakes are a freshly dosed layer's, before any co-reactant. A star marks what is bound to the surface, and ·H a molecule or ligand that has taken up a hydrogen.", "rates": {"about": "Rates are by transition-state theory, from each named method's energies on r²SCAN+rVV10's structures, with a value for each temperature. The spread is the range of the methods' logarithms. rev-vdW-DF2 and optB88-vdW are close kin, so their agreement shows little. Gases are ideal, with their translation, rigid rotation, symmetry number and spin. Calculated vibrations are r²SCAN+rVV10's harmonic ones, of the whole molecule and of the surface's light atoms that it engages. A small imaginary one counts as real, and any under 50 cm⁻¹ is raised to that. Estimated vibrations come from a rule of ours, which turns a gas's rigid motions into soft vibrations and is fitted to calculated ones, so their prefactors are only typical ones. On 919 calculated states, most of them outside that fit, it misses the free energy's thermal part by 12% on average (about 13-fold in a rate at 280 °C), and by far more with bulky ligands, so it's shifted to match a like calculated state where there is one. For a bulky precursor that is bonded or reacting on an insulator's layer, that shift instead comes from fits of ours to how tightly its structure is held, made on about 4,000 calculated states. With each face left out in turn, they miss those states' thermal part by 5% on average (about threefold in a rate at 250 °C). They're less sure in the most crowded states, and at a top that is no saddle. On a conductor's layer the same fits are used, and are less sure, since they were made on insulators. They're corrected there by half of their mean miss on the clean face, for that precursor or else for others. Every site is taken to cover 0.2 nm², to match the calculated one, to ignore its neighbours and to trap each molecule that strikes it while it's empty. Desorption follows from that by detailed balance. Where an earlier saddle lies between the gas and the bound molecule, desorption has to cross that too. “At once” marks a constant over kT/h, about 10¹³ s⁻¹, where this theory fails and no spread is given. A reaction's rate is how fast an unreacted site is converted for good, if that were its only reaction. A product can fall back until its by-product leaves, or until a further step uses it up, which is assumed to take a second. Only the time that a site spends unreacted is counted, so a rate can exceed that step's. A layer's group that leaves as a molecule counts as lost only once it's in the gas. An H atom that splits off an arriving molecule on a metal is assumed not to return. The rate includes the wait for a molecule, so it can't exceed the collisions, and methods that all reach that limit may still differ on the barrier. Tunnelling, other conformers and a weakly bound molecule's free gliding are left out, so the spread isn't the whole error. These are single steps on an ideal face, and not rates of growth.", "celsius": [150, 250, 350], "pressures_Pa": {"precursor": 10, "inhibitor": 100, "co-reactant": 100}}, "surfaces": {"TiN(100)": {"is": "bare TiN(100)", "work_function_eV": {"r²SCAN+rVV10": 2.79}}, "Si₃N₄": {"is": "amorphous Si₃N₄ with 4.3 NH₂ and 4.3 NH per nm²", "note": "This is one patch of 1.2 nm² of one glass, whose sites differ from each other and from other patches'. Its top has tetrahedra that share an edge, which may be unusually reactive.", "slab's_band_edges_from_the_vacuum_eV": {"r²SCAN+rVV10": {"highest_filled": -4.53, "lowest_empty": -0.76}, "HSE06-D3(BJ)": {"highest_filled": -5.15, "lowest_empty": -0.75}}}}, "precursor_on_the_clean_surfaces": {"TiN(100)": {"cell": "1.16 nm², 104 atoms before the gas, 3×3 k-points and 510 eV", "doubts": ["Some of these results are doubtful; see the notes after them."], "whole_molecule": {"held_by": "1 bond between its Ru and the face's N, 1 bond between its H and the face's Ti and 2 bonds between its C and the face's Ti", "shortest_distances_Å": {"its Ru to the face's N": 2.07, "its H to the face's Ti": 1.95, "its C to the face's Ti": 2.53}, "its_most_stretched_bond": "Ru–C, by 78%", "bader_charge_of_the_bound_molecule_e": -0.66, "binding_energy_eV": {"rev-vdW-DF2": -0.9, "optB88-vdW": -1.15}, "vibrations": "calculated"}, "fastest_reaction_by_r²SCAN+rVV10_at_250_C": {"equation": "Ru(C₆H₆)(chd) → Ru(chd)* + C₆H₆*, and then C₆H₆ leaves to the gas", "doubts": ["Some of these results are doubtful; see the notes after them."], "sort": "scission of its Ru–C₆H₆ bond", "lengths_at_its_top_Å": {"Ru–C, parting": 2.79}, "reaction_energy_with_the_by_product_in_the_gas_eV": {"r²SCAN+rVV10": -0.97, "rev-vdW-DF2": -0.82, "optB88-vdW": -1.03, "spread": "0.21 eV (22%)"}, "desorption_barrier_of_the_by_product_eV": {"r²SCAN+rVV10": 0.9, "rev-vdW-DF2": 0.73, "optB88-vdW": 0.89, "spread": "0.17 eV (19%)"}, "vibrations": "calculated", "log10_prefactor_per_second_at_250_C": 13.7, "notes_on_the_results": {"doubts": ["Its path starts from a form in which a ring has slipped on its metal. The one way there that DFT traced has a saddle above the rest of its path, at about +0.16 eV in r²SCAN+rVV10. The bound molecule lies behind that too, so it counts in the rate from the gas, but not in the barrier from there. Another way might be lower.", "Its by-product was taken away and the rest relaxed. A short scan of any bond that held it met nothing harder than the reaction itself, but no saddle was searched for, so the rate is an upper limit."]}}, "notes_on_the_results": {"doubts": ["The bound molecule has a bond far longer than in the gas (Ru–C, by 78%), so it's only loosely called whole. Its binding, and the barriers that count from it, are those of a molecule that has already opened or partly come apart."]}}, "Si₃N₄": {"cell": "1.16 nm², 105 atoms before the gas, 1×1 k-points and 510 eV", "whole_molecule": {"held_by": "no bond or hydrogen bond, going by distances", "shortest_distances_Å": {"its Ru to the face's H": 2.95}, "bader_charge_of_the_bound_molecule_e": -0.02, "binding_energy_eV": {"r²SCAN+rVV10": -0.91, "rev-vdW-DF2": -0.79, "optB88-vdW": -1.04, "HSE06-D3(BJ)": -1.03, "ωB97M-V": -1.05, "spread": "0.26 eV (29%)"}, "vibrations": "calculated", "desorption": {"log10_prefactor_per_second_at_250_C": 18.0, "log10_rate_constant_per_second": {"r²SCAN+rVV10": [8.4, 10.3, 11.5], "rev-vdW-DF2": [9.8, 11.4, 12.5], "optB88-vdW": [6.9, 9.0, 10.5], "HSE06-D3(BJ)": [7.0, 9.2, 10.6], "ωB97M-V": [6.7, 8.9, 10.3], "spread": [3.1, 2.5]}}}, "fastest_reaction_by_r²SCAN+rVV10_at_250_C": {"equation": "N–H* + Ru(C₆H₆)(chd) → N–Ru(C₆H₆)(chd·H)*", "doubts": ["Some of these results are doubtful; see the notes after them."], "sort": "addition of the face's N–H to its chd ligand and its Ru", "lengths_at_its_top_Å": {"N–H, parting": 1.51, "H–C, forming": 2.35, "Ru–N, forming": 2.09}, "bader_charge_of_the_gas's_atoms_at_its_end_e": 0.52, "reaction_energy_eV": {"r²SCAN+rVV10": 0.01, "rev-vdW-DF2": 0.13, "optB88-vdW": -0.26, "HSE06-D3(BJ)": -0.07, "ωB97M-V": 0.07, "spread": "0.39 eV"}, "vibrations": "calculated", "log10_prefactor_per_second_at_250_C": 13.3, "notes_on_the_results": {"doubts": ["By r²SCAN+rVV10 at 250 °C its product mostly falls back, so its rate rests on the assumed further step, and would be higher if that is quicker.", "Another proposed path, which might be lower, came to nothing in DFT.", "A path with a saddle 0.10 eV lower was passed over, for its poorer product or its other stages."]}}, "other_reactions": [{"equation": "N–H* + Ru(C₆H₆)(chd) → N–Ru(chd)(C₆H₆·H)*", "doubts": ["Some of these results are doubtful; see the notes after them."], "r²SCAN+rVV10": {"reaction_energy_eV": 0.6}, "notes_on_the_results": {"doubts": ["At 250 °C its product mostly falls back.", "Its reaction energy is that of a lower form of the product, to which no way was calculated."]}}, {"equation": "Ru(C₆H₆)(chd) → Ru(C₆H₆)* + chd", "doubts": ["Some of these results are doubtful; see the notes after them."], "r²SCAN+rVV10": {"reaction_energy_with_the_by_product_in_the_gas_eV": 1.78}, "notes_on_the_results": {"doubts": ["Its top is a constrained structure, and no saddle."]}}]}}, "inhibitor_on_the_clean_surfaces": {"TiN(100)": {"cell": "1.16 nm², 104 atoms before the gas, 3×3 k-points and 510 eV", "whole_molecule": {"held_by": "2 bonds between its N and the face's Ti", "shortest_distances_Å": {"its N to the face's Ti": 2.5}, "its_most_stretched_bond": "Si–N, by 4%", "bader_charge_of_the_bound_molecule_e": -0.07, "binding_energy_eV": {"r²SCAN+rVV10": -1.43, "rev-vdW-DF2": -1.17, "optB88-vdW": -1.4, "spread": "0.26 eV (18%)"}, "vibrations": "calculated", "desorption": {"log10_prefactor_per_second_at_250_C": 20.5, "log10_rate_constant_per_second": {"r²SCAN+rVV10": [4.8, 7.8, 9.8], "rev-vdW-DF2": [7.9, 10.3, 11.9], "optB88-vdW": [5.2, 8.2, 10.1], "spread": [3.1, 2.5, 2.1]}}}, "fastest_reaction_by_r²SCAN+rVV10_at_250_C": {"equation": "SiMe₂(NMe₂)₂ → SiMe₂(NMe₂)* + NMe₂*", "doubts": ["Some of these results are doubtful; see the notes after them."], "sort": "scission of its Si–NMe₂ bond", "lengths_at_its_top_Å": {"Si–N, parting": 2.28}, "bader_charge_of_the_gas's_atoms_at_its_end_e": 0.17, "reaction_energy_eV": {"r²SCAN+rVV10": -1.52, "rev-vdW-DF2": -1.19, "optB88-vdW": -1.42, "spread": "0.33 eV (22%)"}, "vibrations": "calculated", "log10_prefactor_per_second_at_250_C": 11.1, "notes_on_the_results": {"doubts": ["Its reaction energy is that of a lower form of the product, to which no way was calculated."]}}, "other_reactions": [{"equation": "SiMe₂(NMe₂)₂ → C₆H₁₇N₂Si* + H*, by C–H scission, with the H going to the face's N", "r²SCAN+rVV10": {"reaction_energy_eV": -0.26}, "notes_on_the_results": {"doubts": ["At 250 °C its product mostly falls back."]}}, {"equation": "SiMe₂(NMe₂)₂ → C₆H₁₇N₂Si* + H*, by C–H scission, on the face's metal atoms", "r²SCAN+rVV10": {"reaction_energy_eV": -1.25}}]}, "Si₃N₄": {"cell": "1.16 nm², 105 atoms before the gas, 1×1 k-points and 510 eV", "whole_molecule": {"held_by": "1 hydrogen bond between its N and the face's H", "shortest_distances_Å": {"its N to the face's H": 2.31}, "bader_charge_of_the_bound_molecule_e": 0.0, "binding_energy_eV": {"r²SCAN+rVV10": -0.75, "rev-vdW-DF2": -0.66, "optB88-vdW": -0.92, "HSE06-D3(BJ)": -0.81, "ωB97M-V": -0.87, "spread": "0.26 eV (35%)"}, "vibrations": "calculated", "desorption": {"log10_prefactor_per_second_at_250_C": 18.2, "log10_rate_constant_per_second": {"r²SCAN+rVV10": [10.6, 12.0, 13.0], "rev-vdW-DF2": [11.7, 12.9, "at once"], "optB88-vdW": [8.6, 10.4, 11.7], "HSE06-D3(BJ)": [9.9, 11.5, 12.5], "ωB97M-V": [9.2, 11.0, 12.1], "spread": [3.1, 2.5, null]}}}, "fastest_reaction_by_r²SCAN+rVV10_at_250_C": {"equation": "N–H* + SiMe₂(NMe₂)₂ → N–SiMe₂(NMe₂)* + HNMe₂", "sort": "exchange of its NMe₂ with the face's N–H", "lengths_at_its_top_Å": {"N–H, parting": 1.69, "H–N, forming": 1.07, "Si–N, forming": 2.45}, "reaction_energy_with_the_by_product_in_the_gas_eV": {"r²SCAN+rVV10": -0.47, "rev-vdW-DF2": -0.41, "optB88-vdW": -0.56, "HSE06-D3(BJ)": -0.62, "ωB97M-V": -0.55, "spread": "0.21 eV (45%)"}, "desorption_barrier_of_the_by_product_eV": {"r²SCAN+rVV10": 0.43, "rev-vdW-DF2": 0.41, "optB88-vdW": 0.52, "HSE06-D3(BJ)": 0.48, "ωB97M-V": 0.45, "spread": "0.11 eV (26%)"}, "vibrations": "calculated", "log10_prefactor_per_second_at_250_C": 11.3}}}, "inhibitor_layers": {"TiN(100)": {"form": "a layer of SiC₄H₁₂N and C₂H₆N from SiMe₂(NMe₂)₂, held by Si–N and N–Ti bonds (SiMe₂(NMe₂)₂ → SiC₄H₁₂N* + C₂H₆N*)", "molecules_in_the_cell": 2, "molecules_per_nm2": 1.1, "height_Å": 4.0, "bonds_to_the_face_of_its_largest_fragment": {"Si–N": {"for_each_molecule": 1.0, "mean_Å": 1.73}, "N–Ti": {"for_each_molecule": 1.0, "mean_Å": 2.36}}, "share_of_the_face_hidden_from_above": 0.72, "widest_opening_from_above_Å": 2.9, "widest_opening_with_one_missing_Å": 9.0, "energy_of_adding_the_first_eV": {"r²SCAN+rVV10": -1.53, "rev-vdW-DF2": -1.19, "optB88-vdW": -1.41, "spread": "0.34 eV (22%)"}, "loss_by_heat": {"equation": "C₄H₁₂NSi* → CH₃* + C₃H₉NSi*", "doubts": ["Only the scission of one of each molecule's Si–C bonds was searched. Its other bonds may part far sooner.", "Some of these results are doubtful; see the notes after them."], "reaction_energy_eV": {"r²SCAN+rVV10": 1.44, "rev-vdW-DF2": 1.49, "optB88-vdW": 1.44, "spread": "0.05 eV (3%)"}, "vibrations": "calculated and estimated", "log10_rate_of_crossing_its_top_per_molecule_per_second": {"r²SCAN+rVV10": [-7.1, -3.3, -0.7], "rev-vdW-DF2": [-7.4, -0.9], "optB88-vdW": [-7.6, -3.6, -1.0]}, "notes_on_the_results": {"doubts": ["By r²SCAN+rVV10 at 250 °C its product mostly falls back, so its rate of crossing is an upper limit on its decomposing by this path.", "In C₄H₁₂NSi* → CH₃* + C₃H₉NSi* nothing was followed to the gas. Its products lie where the path ended, which may be far above their lowest places. So the molecule may decompose nearly as fast as it crosses that top."]}}, "loss_by_H₂": {"equation": "C₄H₁₂NSi* + H₂ → C₄H₁₃NSi + H*", "reaction_energy_with_the_by_product_in_the_gas_eV": {"r²SCAN+rVV10": 2.09, "rev-vdW-DF2": 1.86, "optB88-vdW": 2.05, "spread": "0.23 eV (11%)"}, "vibrations": "calculated", "log10_rate_per_molecule_per_second": {"r²SCAN+rVV10": [-24.6, -19.1, -15.4], "rev-vdW-DF2": [-23.7, -18.4, -14.8], "optB88-vdW": [-23.7, -18.4, -14.8], "spread": [0.9, 0.7, 0.6]}, "notes_on_the_results": {"doubts": ["Bonds other than its own changed too, and the energies include that."]}}}, "Si₃N₄": {"no_layer": "No layer was built, since by r²SCAN+rVV10 the whole molecule leaves within a second even at 100 °C, and no reaction that was found would leave a lasting product within an hour at 1 kPa and up to 400 °C."}}, "precursor_on_a_full_layer": {"TiN(100)": {"note": "These take the layer as given, though r²SCAN+rVV10 doesn't show it to stay at 350 °C.", "cell": "1.78 nm², with 214 atoms in the slab and its layer, 2×2 k-points and a cutoff of 510 eV", "whole_molecule": {"held_by": "no bond or hydrogen bond, going by distances", "shortest_distances_Å": {"its H to the face's Ti": 2.81}, "height_of_its_Ru_above_the_undisturbed_layer's_highest_heavy_atom_Å": 2.8, "bader_charge_of_the_bound_molecule_e": -0.03, "binding_energy_eV": {"r²SCAN+rVV10": -0.75, "rev-vdW-DF2": -0.62, "optB88-vdW": -0.88, "spread": "0.26 eV (35%)"}, "vibrations": "estimated", "desorption": {"log10_prefactor_per_second_at_250_C": 17.9, "log10_rate_constant_per_second": {"r²SCAN+rVV10": [10.3, 11.8, 12.7], "rev-vdW-DF2": [11.8, 13.0, "at once"], "optB88-vdW": [8.7, 10.5, 11.7], "spread": [3.1, 2.5, null]}}}, "fastest_reaction_by_r²SCAN+rVV10_at_250_C": {"equation": "Ru(C₆H₆)(chd) → Ru(chd)* + C₆H₆*", "doubts": ["Some of these results are doubtful; see the notes after them."], "sort": "scission of its Ru–C₆H₆ bond", "lengths_at_its_top_Å": {"Ru–C, parting": 2.66}, "reaction_energy_eV": {"r²SCAN+rVV10": -0.4, "rev-vdW-DF2": -0.16, "optB88-vdW": -0.45, "spread": "0.29 eV (72%)"}, "vibrations": "estimated", "log10_prefactor_per_second_at_250_C": 12.7, "notes_on_the_results": {"doubts": ["Its saddle wasn't followed down to the reactants and the products."]}}}}, "precursor_on_a_layer_with_one_molecule_missing": {"TiN(100)": {"note": "These take the layer as given, though r²SCAN+rVV10 doesn't show it to stay at 350 °C.", "cell": "1.78 nm², with 187 atoms in the slab and its layer, 2×2 k-points and a cutoff of 510 eV", "whole_molecule": {"held_by": "no bond or hydrogen bond, going by distances", "shortest_distances_Å": {"its H to the face's Ti": 2.33}, "height_of_its_Ru_above_the_undisturbed_layer's_highest_heavy_atom_Å": 1.4, "bader_charge_of_the_bound_molecule_e": -0.06, "binding_energy_eV": {"r²SCAN+rVV10": -0.97, "rev-vdW-DF2": -0.79, "optB88-vdW": -1.05, "spread": "0.26 eV (27%)"}, "vibrations": "estimated", "desorption": {"log10_prefactor_per_second_at_250_C": 17.9, "log10_rate_constant_per_second": {"r²SCAN+rVV10": [7.7, 9.7, 11.0], "rev-vdW-DF2": [9.8, 11.4, 12.4], "optB88-vdW": [6.8, 8.9, 10.3], "spread": [3.0, 2.5, 2.1]}}}}}, "comparison": {"about": "These are calculated steps on ideal slabs, and no forecast of whether or where a film grows, even where the methods agree. A rule that we built on such steps called 22 of 50 published cases of selective deposition rightly (44%), where always saying “no selectivity” gets 25. What follows comes from the same states as the rates above. The precursor's uptake is how often an empty site gains it for at least a second. Where the bound molecule stays that long, every collision is assumed to count, less any that a calculated saddle before that state turns back. Otherwise it's the collisions times the chance of its likeliest reaction that leaves its central atom there. It has a range where a product can fall back or carry that atom off, or where the whole molecule, if it ignored its neighbours, would fill most sites but leaves within a second, as the further step that uses that state up takes a second or no time. Where r²SCAN+rVV10 has a by-product leave within that second, its calculated exit is the further step, and gives no range. By our own criterion the inhibitor stays where a lone molecule takes the layer's form within 100 s at 100 Pa, and then can't return to the gas within a second. A form that loses an H to a metal, or an acidic one to a bare metallic nitride's N or a metal's adsorbed O (whose hop to the metal is assumed), stays instead unless it's over 0.2 eV uphill in free energy, with that H adsorbed or gone as H₂ at 0.1 Pa, and always where we lack the H's energy. The layer is then taken to be complete, unless heat removes one of its molecules, or takes one over the top of a scission on a metal (other than a β hydrogen's), within a second, which may only thin it, and the precursor then has no rate. Nor has it where a form that wouldn't last crosses such a top, or loses one of two fragments other than H, sooner than it returns to the gas. Otherwise, where no form stays the surface is taken to be clean, though a few molecules may still break there, and where only another form does, whose layer wasn't calculated, the precursor has no rate. A layer is full by our own cut-off on what a further molecule gains, and a missing molecule's site is as it was before the inhibitor came. Further bonds, cross-links and reactions of a molecule's leftover ligands are left out, and only a few sorts of loss were searched. A form that has given off a by-product is assumed not to return, though on a hydroxylated oxide it might, by taking a neighbouring OH's proton.", "the_inhibitor's_fate": {"TiN(100)": {"note": "These leave out a possible way of decomposing, which wasn't searched.", "r²SCAN+rVV10": ["stays", "stays", "doesn't stay"], "rev-vdW-DF2": ["reacts too slowly to stay", "doesn't stay", "doesn't stay"], "optB88-vdW": ["stays", "stays", "doesn't stay"]}, "Si₃N₄": {"r²SCAN+rVV10": ["reacts too slowly to stay", "reacts too slowly to stay", "reacts too slowly to stay"], "rev-vdW-DF2": ["reacts too slowly to stay", "reacts too slowly to stay", "reacts too slowly to stay"], "optB88-vdW": ["reacts too slowly to stay", "reacts too slowly to stay", "reacts too slowly to stay"], "HSE06-D3(BJ)": ["reacts too slowly to stay", "reacts too slowly to stay", "reacts too slowly to stay"], "ωB97M-V": ["reacts too slowly to stay", "reacts too slowly to stay", "reacts too slowly to stay"]}}, "log10_of_the_precursor's_uptake_on_TiN(100)_over_that_on_Si₃N₄": {"without the inhibitor": {"r²SCAN+rVV10": ["7.8 to 12.5", "6.2 to 12.8", "5.2 to 12.8"], "rev-vdW-DF2": ["5.6 to 11.4", "4.5 to 11.9", "3.7 to 11.1"], "optB88-vdW": ["4.9 to 10.3", "3.8 to 11.0", "3.2 to 10.6"], "spread": [2.9, 2.4]}}, "at_250_C": {"the inhibitor": "By r²SCAN+rVV10, on TiN(100) the inhibitor stays, and on Si₃N₄ it reacts too slowly to stay. On TiN(100) the layer may decompose far sooner than calculated, by a scission that wasn't searched. On TiN(100) each of its molecules keeps a reactive group on its Si, whose further reactions are left out. By rev-vdW-DF2, on TiN(100) it doesn't stay.", "without the inhibitor": "By r²SCAN+rVV10, on TiN(100) the precursor is taken up by reacting (Ru(C₆H₆)(chd) → Ru(chd)* + C₆H₆*, and then C₆H₆ leaves to the gas), at about 10^-3 s⁻¹. On TiN(100) part of that reaction's way has no calculated top, so the rate may be too high. On TiN(100) that reaction may have an easier way than the one that is given, so the rate may be too low. On Si₃N₄ the precursor is taken up by reacting (N–H* + Ru(C₆H₆)(chd) → N–Ru(C₆H₆)(chd·H)*), at under 10^-10 s⁻¹, or at about 10^-9 s⁻¹ if that product, which can fall back, is used up at once. On Si₃N₄ that reaction may have an easier way than the one that is given, so the rate may be too low. Its calculated uptake is at least tenfold faster on TiN(100) by all 3 methods. It's under 10^-4 s⁻¹ on both by rev-vdW-DF2."}}, "run_times": {"about": "Measured hours of all the calculations that this pair draws on, most of which other records share. A card is a GPU.", "programs": ["dft", "dft", "PET-MAD-S 1.6.0", "simple-dftd3 1.7"], "r²SCAN+rVV10": {"core_hours": 1711.26, "card_hours": 1.85}, "rev-vdW-DF2": {"core_hours": 124.64}, "optB88-vdW": {"core_hours": 127.39}, "HSE06-D3(BJ)": {"core_hours": 0.12, "card_hours": 0.07}, "ωB97M-V": {"core_hours": 0.09, "card_hours": 0.15}, "searches, and other runs": {"core_hours": 638.03, "card_hours": 0.25}}}